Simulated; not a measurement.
{"formula": "Ta2V3Mo3", "space_group": "Immm", "property": "Bader charges", "method": {"name": "r²SCAN, with Bader's analysis of the density", "program": "our DFT code", "known_error": "In our tests on over 100 crystals, our DFT code's and VASP's mean charges of an element differed by 0.01 e in the median, and by about 0.3 e at most, in perchlorates, where our DFT code's match a calculation with all the electrons."}, "notes": ["A Bader charge is not an oxidation state: in a salt it's usually smaller, and in an alloy it also counts how the atoms share the space.", "Our own script averages the atoms' charges, and gives any maximum of the density on a bond between two like atoms of a non-metal or metalloid to those atoms.", "Electrons between the atoms, as in an electride, count as an atom's unless the density has a maximum there.", "The values leave out spin–orbit coupling."], "values": {"mean_charges_e": {"Ta": 0.08, "V": 0.6, "Mo": -0.65}, "mean_basin_volumes_Å3": {"Ta": 16.8, "V": 11.3, "Mo": 18.2}}, "structure": {"cell": {"a": 3.13, "b": 4.541, "c": 17.19}, "sites": [["Ta", "4i", 0, 0, 0.2486], ["V", "2a", 0, 0, 0], ["V", "4j", 0.5, 0, 0.3816], ["Mo", "2c", 0.5, 0.5, 0], ["Mo", "4j", 0.5, 0, 0.1191]], "relaxed_in": "r²SCAN", "starting_structure": "a calculated one from the Alexandria database"}, "ground_state": {"method": "r²SCAN", "program": "our DFT code", "energy_above_hull_meV_per_atom": 105, "magnetic_order": "none"}, "run_times": {"this_property": ["Our DFT code, r²SCAN single point with Bader charges (8 atoms, 768 k-points): 58 s on 4 vCPUs (Intel Xeon)."]}}